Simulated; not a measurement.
{"formula": "PtCr2O8", "space_group": "C2/m", "property": "large polarons", "method": {"name": "r²SCAN+rVV10, by Fröhlich's model and Feynman's solution of it, from the band masses, the Born charges and the vibrations at Γ, with the response to a field in r²SCAN", "program": "dft", "known_error": "In our tests on six simple semiconductors and halides, the electrons' coupling lay within 20% of the value that follows from measurements in five (listed by Devreese, arXiv:cond-mat/0004497) and was half of it in CuCl (whose measured phonon we took from memory), and holes, edges of d or f bands and compounds of Pb, Bi or Po weren't tested."}, "notes": ["Spin–orbit coupling is left out. Where an edge is made of the levels of Pt, other than s levels, it can change that carrier's mass severalfold, and the other values change with the mass.", "Masses are in electron masses, at the polar phonons' energy from each band edge, and α is the Fröhlich coupling. The model leaves out short-range forces, which can trap a carrier whatever its α.", "Here k is in the reciprocal vectors of the cell that is given."], "caution": "Some of these results are doubtful; see the notes after them.", "values": {"electron_frohlich_coupling": 0.547, "electron_polaron_binding_meV": 55, "electron_polaron_mass_m_e": 1.5, "hole_frohlich_coupling": 0.87, "hole_polaron_binding_meV": 87, "hole_polaron_mass_m_e": 3.1, "mean_longitudinal_polar_phonon_meV": 99}, "structure": {"cell": {"a": 8.384, "b": 5.516, "c": 5.968, "beta": 88.48}, "sites": [["Pt", "2a", 0, 0, 0], ["Cr", "4i", 0.3583, 0, 0.2491], ["O", "4i", 0.2307, 0, 0.04], ["O", "4i", 0.2732, 0, 0.4844], ["O", "8j", 0.0238, 0.251, 0.7658]], "relaxed_in": "r²SCAN+rVV10", "starting_structure": "a calculated one, made by putting other elements into a structure from the Materials Project or the Crystallography Open Database and relaxing it with the learned potential PET-OMat"}, "ground_state": {"method": "r²SCAN+rVV10", "program": "dft", "energy_above_hull_meV_per_atom": 27, "magnetic_order": "none"}, "notes_on_the_results": {"notes": ["ε∞ is 6.36 and ε₀ is 8.76, and 1/ε∞ − 1/ε₀, as a mean over directions, is 0.0409. The longitudinal polar modes that screen most lie between 65 and 133 meV.", "Electrons, at a point near k = (0.43, 0, 0.17): the conductivity mass is 1.3, and α uses ⟨√m⟩² = 1.3. Summed over the polar modes, α is 0.55, and with a mean phonon of 100 meV the length √(ħ/2mω) is 5.4 Å. That is only a few atomic spacings, so the model's values are rough. The polaron is bound by 54.9 meV, and its mass is 1.5. With the band's anisotropy, the coupling adds to the polaron's mass, to first order, as α = 0.64 would in a round band. By direction and band, the masses run from about 0.78 to 4.2 or more, so one mass stands for them only roughly.", "Holes, at the zone-boundary point k = (0.5, 0.5, 0.5): the conductivity mass is 2.4, and α uses ⟨√m⟩² = 3.4. Summed over the polar modes, α is 0.87, and with a mean phonon of 99 meV the length √(ħ/2mω) is 3.4 Å. The polaron is bound by 87.1 meV, and its mass is 3.1. With the band's anisotropy, the coupling adds to the polaron's mass, to first order, as α = 1.33 would in a round band. By direction and band, the masses run from about 0.97 to 66 or more, so one mass stands for them only roughly. So heavy a carrier, with so short a length, may really be a small polaron, which this model doesn't describe. Many carriers would lie further from the edge than the band was followed, so the conductivity mass and the polaron's mass are rough.", "Each band within 0.12 eV of an edge is calculated out to 0.4 Å⁻¹ from it, and interpolated smoothly between the calculated directions. The conductivity mass is from the carriers' mean squared speed in those bands, by Boltzmann's weights. Their kT is set to two fifths of the phonons' energy, so that a parabolic band's current would be carried at that energy.", "For the coupling and the range of masses, a band is taken as a parabola in each direction, which understates α and the polaron's mass where it flattens further out. Where it doesn't reach the phonons' energy, the parabola is fitted where it comes nearest to that, and is rough. In the coupling, a split-off band counts by its Boltzmann factor at 300 K, or is left out if it's over 0.04 eV away and flat in some direction. A polaron's mass is the conductivity mass times the factor that Feynman's whole solution gives for the ellipsoid that best fits its band.", "With so narrow a calculated gap, ε∞ and a light band's mass can be far off, and the polarons' values with them.", "The remaining notes are on the crystal's structure and ground state.", "In our tests on compounds of Rh, Ir, Pd, Pt or Au with oxygen or a halogen, so narrow a gap in r²SCAN+rVV10 was typically 45 to 65% narrower than HSE06's, which may itself be too wide."]}, "run_times": {"this_property": ["r²SCAN+rVV10 finite-difference Γ-point phonons with their ground state (11 atoms, 180 k-points): 84 s on 16 vCPUs (AMD EPYC).", "r²SCAN DFPT permittivity and Born charges with their ground state (11 atoms, 180 k-points, further k-points of its own for the field's response): 12 s on 16 vCPUs (AMD EPYC).", "r²SCAN+rVV10 single point with band energies, 2 runs (11 atoms, 64 k-points): 7 s (bands at 197 k-points) and 7 s (bands at 189 k-points) on 16 vCPUs (AMD EPYC).", "r²SCAN+rVV10 single point with band energies (11 atoms, 64 k-points, bands at 1 k-point): 6 s on 4 vCPUs (AMD EPYC).", "Together these used 30 vCPU-minutes."]}}